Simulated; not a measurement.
{"series": "Core levels after adsorption of MgCp2 on monoclinic ZrO₂(-111)", "what_changes": "how the surface is ended", "about": "These values are gathered from the members' own records, and the series may have further members that aren't given here. A pair of members is compared in the methods that have both. The methods disagree on it if two put it in opposite orders, each by more than any stated margin, and it's otherwise too close to tell if one is within that margin. Signs are counted likewise. A percentage is null where the mean size is within the margin. Agreement between methods doesn't show that they're right.", "quantities": [{"quantity": "Mg 2p3/2 binding energy from the clean face's vacuum level, in eV", "methods_and_checks": ["Plane-wave PAW DFT in VASP 6.6.1, as the difference of total energies with and without a core hole, corrected on a surface for the hole's periodic images. Each functional takes the same structure, which r²SCAN+rVV10 in our DFT code relaxed, mostly from a learned potential's proposal. Each element's binding energies are tied to one measured line, so the functionals' agreement on their size shows little, and it's their changes between members that test them. The runs have a frozen core, and on our test molecules r²SCAN's 2p shifts of Al, Si, P and S were on average 6 to 7% larger than all-electron PySCF's, by up to 0.6 eV, and some metals' were off by as large a share or more. A small shift whose initial- and final-state parts nearly cancel can be off by a larger one. A member with unlike atoms of an element gives the sort that its note names. Unless the quantity names an element, that atom can be of another element from one member to the next, as the one that binds comes first. Outside metals each face has its own zero, its vacuum level, so a change of binding energy between faces includes that of their potentials, and spectra wouldn't show it as it stands. Members can differ in their site and coverage, and their own records have the known errors."], "members": [{"member": "bare monoclinic ZrO₂(-111)", "note": "2p3/2 of Mg in MgCp2, bonded to 3 C, and to 3 O of the surface; its own record has a doubt; its sort is unchecked against measurements", "r²SCAN": 55.22, "HSE06": 55.31, "PBEsol": 55.03}, {"member": "hydroxylated monoclinic ZrO₂(-111), with 4.5 bridging OH per nm²", "note": "2p3/2 of Mg in MgCp2, bonded to 5 C, and to 2 O of the surface; its own record has a doubt; its sort is unchecked against measurements", "r²SCAN": 54.86, "HSE06": 54.91, "PBEsol": 54.65}], "agreement": {"all methods": {"on_each_member's_sign": {"agree": 2, "disagree": 0}, "on_each_pair's_order": {"agree": 1, "disagree": 0}}, "HSE06 against r²SCAN": {"on_each_member's_sign": {"agree": 2, "disagree": 0}, "on_each_pair's_order": {"agree": 1, "disagree": 0}, "mean_difference": 0.07, "mean_absolute_difference_in_changes_between_members_as_percent_of_their_mean_size": 11.1}, "PBEsol against r²SCAN": {"on_each_member's_sign": {"agree": 2, "disagree": 0}, "on_each_pair's_order": {"agree": 1, "disagree": 0}, "mean_difference": -0.2, "mean_absolute_difference_as_percent_of_the_mean_size": 0.4, "mean_absolute_difference_in_changes_between_members_as_percent_of_their_mean_size": 5.6}}}, {"quantity": "shift from free MgCp2's Mg bonded to 10 C, in eV", "methods_and_checks": ["Plane-wave PAW DFT in VASP 6.6.1, as the difference of total energies with and without a core hole, corrected on a surface for the hole's periodic images. Each functional takes the same structure, which r²SCAN+rVV10 in our DFT code relaxed, mostly from a learned potential's proposal. Each element's binding energies are tied to one measured line, so the functionals' agreement on their size shows little, and it's their changes between members that test them. The runs have a frozen core, and on our test molecules r²SCAN's 2p shifts of Al, Si, P and S were on average 6 to 7% larger than all-electron PySCF's, by up to 0.6 eV, and some metals' were off by as large a share or more. A small shift whose initial- and final-state parts nearly cancel can be off by a larger one. A member with unlike atoms of an element gives the sort that its note names. Unless the quantity names an element, that atom can be of another element from one member to the next, as the one that binds comes first. Outside metals each face has its own zero, its vacuum level, so a change of binding energy between faces includes that of their potentials, and spectra wouldn't show it as it stands. Members can differ in their site and coverage, and their own records have the known errors."], "members": [{"member": "bare monoclinic ZrO₂(-111)", "note": "2p3/2 of Mg in MgCp2, bonded to 3 C, and to 3 O of the surface; counted from free MgCp2's Mg bonded to 10 C; its own record has a doubt; its sort is unchecked against measurements", "r²SCAN": -1.44, "HSE06": -1.35, "PBEsol": -1.47}, {"member": "hydroxylated monoclinic ZrO₂(-111), with 4.5 bridging OH per nm²", "note": "2p3/2 of Mg in MgCp2, bonded to 5 C, and to 2 O of the surface; counted from free MgCp2's Mg bonded to 10 C; its own record has a doubt; its sort is unchecked against measurements", "r²SCAN": -1.8, "HSE06": -1.75, "PBEsol": -1.85}], "agreement": {"all methods": {"on_each_member's_sign": {"agree": 2, "disagree": 0}, "on_each_pair's_order": {"agree": 1, "disagree": 0}}, "HSE06 against r²SCAN": {"on_each_member's_sign": {"agree": 2, "disagree": 0}, "on_each_pair's_order": {"agree": 1, "disagree": 0}, "mean_difference": 0.07, "mean_absolute_difference_as_percent_of_the_mean_size": 4.3, "mean_absolute_difference_in_changes_between_members_as_percent_of_their_mean_size": 11.1}, "PBEsol against r²SCAN": {"on_each_member's_sign": {"agree": 2, "disagree": 0}, "on_each_pair's_order": {"agree": 1, "disagree": 0}, "mean_difference": -0.04, "mean_absolute_difference_as_percent_of_the_mean_size": 2.5, "mean_absolute_difference_in_changes_between_members_as_percent_of_their_mean_size": 5.6}}}, {"quantity": "C 1s binding energy from the clean face's vacuum level, in eV", "methods_and_checks": ["Plane-wave PAW DFT in VASP 6.6.1, as the difference of total energies with and without a core hole, corrected on a surface for the hole's periodic images. Each functional takes the same structure, which r²SCAN+rVV10 in our DFT code relaxed, mostly from a learned potential's proposal. Each element's binding energies are tied to one measured line, so the functionals' agreement on their size shows little, and it's their changes between members that test them. The runs have a frozen core, and on our test molecules r²SCAN's 2p shifts of Al, Si, P and S were on average 6 to 7% larger than all-electron PySCF's, by up to 0.6 eV, and some metals' were off by as large a share or more. A small shift whose initial- and final-state parts nearly cancel can be off by a larger one. A member with unlike atoms of an element gives the sort that its note names. Unless the quantity names an element, that atom can be of another element from one member to the next, as the one that binds comes first. Outside metals each face has its own zero, its vacuum level, so a change of binding energy between faces includes that of their potentials, and spectra wouldn't show it as it stands. Members can differ in their site and coverage, and their own records have the known errors."], "members": [{"member": "bare monoclinic ZrO₂(-111)", "note": "1s of C in MgCp2, bonded to H and 2 C, and to Zr of the surface; its own record has a doubt; its sort is unchecked against measurements", "r²SCAN": 288.95, "HSE06": 289.0, "PBEsol": 289.06}, {"member": "hydroxylated monoclinic ZrO₂(-111), with 4.5 bridging OH per nm²", "note": "1s of C in MgCp2, bonded to H and 2 C, and to Zr of the surface; its own record has a doubt; its sort is unchecked against measurements", "r²SCAN": 288.01, "HSE06": 288.04, "PBEsol": 288.14}], "agreement": {"all methods": {"on_each_member's_sign": {"agree": 2, "disagree": 0}, "on_each_pair's_order": {"agree": 1, "disagree": 0}}, "HSE06 against r²SCAN": {"on_each_member's_sign": {"agree": 2, "disagree": 0}, "on_each_pair's_order": {"agree": 1, "disagree": 0}, "mean_difference": 0.04, "mean_absolute_difference_as_percent_of_the_mean_size": 0.0, "mean_absolute_difference_in_changes_between_members_as_percent_of_their_mean_size": 2.1}, "PBEsol against r²SCAN": {"on_each_member's_sign": {"agree": 2, "disagree": 0}, "on_each_pair's_order": {"agree": 1, "disagree": 0}, "mean_difference": 0.12, "mean_absolute_difference_as_percent_of_the_mean_size": 0.0, "mean_absolute_difference_in_changes_between_members_as_percent_of_their_mean_size": 2.1}}}, {"quantity": "shift from free MgCp2's C bonded to H, 2 C and Mg, in eV", "methods_and_checks": ["Plane-wave PAW DFT in VASP 6.6.1, as the difference of total energies with and without a core hole, corrected on a surface for the hole's periodic images. Each functional takes the same structure, which r²SCAN+rVV10 in our DFT code relaxed, mostly from a learned potential's proposal. Each element's binding energies are tied to one measured line, so the functionals' agreement on their size shows little, and it's their changes between members that test them. The runs have a frozen core, and on our test molecules r²SCAN's 2p shifts of Al, Si, P and S were on average 6 to 7% larger than all-electron PySCF's, by up to 0.6 eV, and some metals' were off by as large a share or more. A small shift whose initial- and final-state parts nearly cancel can be off by a larger one. A member with unlike atoms of an element gives the sort that its note names. Unless the quantity names an element, that atom can be of another element from one member to the next, as the one that binds comes first. Outside metals each face has its own zero, its vacuum level, so a change of binding energy between faces includes that of their potentials, and spectra wouldn't show it as it stands. Members can differ in their site and coverage, and their own records have the known errors."], "members": [{"member": "bare monoclinic ZrO₂(-111)", "note": "1s of C in MgCp2, bonded to H and 2 C, and to Zr of the surface; counted from free MgCp2's C bonded to H, 2 C and Mg; its own record has a doubt; its sort is unchecked against measurements", "r²SCAN": -1.02, "HSE06": -1.01, "PBEsol": -1.02}, {"member": "hydroxylated monoclinic ZrO₂(-111), with 4.5 bridging OH per nm²", "note": "1s of C in MgCp2, bonded to H and 2 C, and to Zr of the surface; counted from free MgCp2's C bonded to H, 2 C and Mg; its own record has a doubt; its sort is unchecked against measurements", "r²SCAN": -1.96, "HSE06": -1.97, "PBEsol": -1.94}], "agreement": {"all methods": {"on_each_member's_sign": {"agree": 2, "disagree": 0}, "on_each_pair's_order": {"agree": 1, "disagree": 0}}, "HSE06 against r²SCAN": {"on_each_member's_sign": {"agree": 2, "disagree": 0}, "on_each_pair's_order": {"agree": 1, "disagree": 0}, "mean_difference": 0.0, "mean_absolute_difference_as_percent_of_the_mean_size": 0.7, "mean_absolute_difference_in_changes_between_members_as_percent_of_their_mean_size": 2.1}, "PBEsol against r²SCAN": {"on_each_member's_sign": {"agree": 2, "disagree": 0}, "on_each_pair's_order": {"agree": 1, "disagree": 0}, "mean_difference": 0.01, "mean_absolute_difference_as_percent_of_the_mean_size": 0.7, "mean_absolute_difference_in_changes_between_members_as_percent_of_their_mean_size": 2.1}}}, {"quantity": "shift from the substrate's own line, of a surface atom that the species has changed, in eV", "methods_and_checks": ["Plane-wave PAW DFT in VASP 6.6.1, as the difference of total energies with and without a core hole, corrected on a surface for the hole's periodic images. Each functional takes the same structure, which r²SCAN+rVV10 in our DFT code relaxed, mostly from a learned potential's proposal. Each element's binding energies are tied to one measured line, so the functionals' agreement on their size shows little, and it's their changes between members that test them. The runs have a frozen core, and on our test molecules r²SCAN's 2p shifts of Al, Si, P and S were on average 6 to 7% larger than all-electron PySCF's, by up to 0.6 eV, and some metals' were off by as large a share or more. A small shift whose initial- and final-state parts nearly cancel can be off by a larger one. A member with unlike atoms of an element gives the sort that its note names. Unless the quantity names an element, that atom can be of another element from one member to the next, as the one that binds comes first. Outside metals each face has its own zero, its vacuum level, so a change of binding energy between faces includes that of their potentials, and spectra wouldn't show it as it stands. Members can differ in their site and coverage, and their own records have the known errors."], "members": [{"member": "bare monoclinic ZrO₂(-111)", "note": "1s of surface O bonded to 2 Zr, and to Mg of the species; its own record has a doubt; its sort is unchecked against measurements", "r²SCAN": -0.47, "HSE06": -0.52, "PBEsol": -0.48}, {"member": "hydroxylated monoclinic ZrO₂(-111), with 4.5 bridging OH per nm²", "note": "3d5/2 of surface Zr bonded to 6 O, and to C of the species; its own record has a doubt; its sort is unchecked against measurements. Its energy was slow to settle, probably as electrons drifted into a level that the hole pulls down, so every functional's value may include some or all of that transfer.", "HSE06": 0.11, "PBEsol": 0.11}]}]}